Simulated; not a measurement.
{"material": "amorphous HfO₂", "defect": "Yb in place of Hf", "method": "These results are calculated by density functional theory, in the hybrid HSE06 unless a key names another functional. The film is modelled by 6 periodic cells, with no surface, which were chosen from 12 for a low energy and a wide gap. First the learned potential PET-MAD-S 1.6 quenched them from the melt at about 70 K/ps, with springs to keep hot anions from pairing. r²SCAN then aged each by keeping whichever of over 100 local disturbances lowered it, and r²SCAN+rVV10 relaxed it to zero stress. Plain r²SCAN then relaxed its atoms once more. Each site is a random Hf atom of a cell. The film only relaxes about the defect, and isn't melted or annealed with it, so an impurity that was there during growth may be bonded otherwise. Our plane-wave PAW DFT code relaxed each charge at fixed volume and spin, first in r²SCAN (500 eV) from distorted starts and from the neighbouring charges' structures, and then in HSE06 (450 eV) from the best of those, at Γ. Spin–orbit coupling and zero-point motion are left out. Charged cells have Kumagai and Oba's correction, and vertical levels that of Gake et al., both in our own code, with the film's dielectric constants from perturbation theory in r²SCAN, at Γ in one to three of its cells.", "known_error": "In our tests, mostly on vacancies, H and main-group guests in oxides and nitrides, a site's thermodynamic level in HSE06 moved by 0.05 eV in VASP at the same structures (root mean square), by 0.2 in a cell four times as large, and by 0.2 with 60% more starts, which moved a mean of six sites by 0.1. Most hardly moved, and a few by 1 eV or more. Those starts moved HSE06's vertical levels by 0.4 eV, and formation energies in both HSE06 and r²SCAN by 0.2, apart from two sites in Si₃N₄. Where we compared them, HSE06's gaps of such cells lay from about 1.5 eV under measured ones (SiO₂ and AlN) to about 1 over (Nb₂O₅), so whether a level near an edge is in a real film's gap isn't settled.", "check_against_measurements": "In HSE06, eleven vertical levels in amorphous oxides were 0.9 eV from measured absorption, photoemission and detrapping energies (root mean square), which misses our bar of 0.6, though an absorption also has the attraction that these leave out. The error in a change was 1.2 eV, against 2.1 for predicting none. HSE06's thermodynamic levels in two silicate glasses failed against redox potentials in melts: under 80% of pairs were in order, and changes were worse than predicting none. A melt compensates each charge and these cells don't, and the errors follow the defect's charge, by about 1 eV for each unit.", "warnings": ["Where a relaxed state has an unpaired hole on the film's anions, its spin was only tried parallel to the 4f shell's."], "definitions": "A level is the Fermi level at which two relaxed charges are equal in energy, whatever barrier lies between them. A vertical level keeps the atoms of its first charge, and has no attraction between electron and hole. Each method's edges are its own highest filled and lowest empty levels of the same cell with nothing added. They can be tail states, and they and the film's own traps can lie on the miscoordinated atoms that a fast quench leaves. U is the level at which a charge gains an electron less that at which it loses one. It is given only at sites where every carrier is on or beside the defect, and the spin on the Yb changes in both steps with no bond between anions made or broken, so its mean needn't be the difference of the mean levels. A carrier counts as spread if under about half of it lies in a sphere of 15 atoms' volume. So small a cell can't hold a shallow, hydrogen-like state. A state with no unpaired electron is spin-restricted. Each method has its own state of each charge, which is the lowest that it found, except that one with a spread carrier has to be 0.7 eV lower to count, and one with a carrier trapped elsewhere 0.5 eV. Charges that weren't tried can be lower, as the film itself can trap further carriers. A bond is any contact within 0.45 Å of the covalent radii's sum that no third atom bridges at over 80°. Formation energies have the Fermi level at the method's own valence edge, and exchange atoms with fcc Yb and hcp Hf. They leave out what the glass itself gained, where undoing the defect shows a gain. If the Yb held all the change, its formal valence would be the charge plus 4. An atom's spin or share is that in its Voronoi cell.", "charges_tried": ["0", "−1", "−2"], "site": "3 of 6", "place_angstrom": [10.64, 3.07, 10.77], "bonds_of_the_Hf_that_was_there_in_r2scan": "O at 2.02, O at 2.04, O at 2.10, O at 2.12, O at 2.15, O at 2.25, O at 2.47 Å", "the_host_cells_atoms_by_number_of_bonds_in_r2scan": {"Hf": {"5": 1, "6": 13, "7": 21, "8": 1}, "O": {"2": 1, "3": 49, "4": 21, "5": 1}}, "structure_before_relaxing_made_from_the_r2scan_host": {"lattice_angstrom": [[10.938, -0.028, -0.03], [-0.025, 11.198, -0.152], [-0.032, -0.155, 10.97]], "positions_angstrom": {"Hf1": [6.68, 6.66, 3.52], "Hf2": [5.98, 1.16, 1.39], "Hf3": [10.53, 9.28, 6.73], "Hf4": [8.79, 0.35, 9.76], "Hf5": [5.12, 8.15, 1.07], "Hf6": [5.06, 5.29, 9.14], "Hf7": [2.03, 9.23, 1.51], "Hf8": [10.78, 1.2, 7.3], "Hf9": [0.88, 11.02, 4.26], "Hf10": [2.1, 4.07, 8.31], "Hf11": [7.64, 8.37, 9.2], "Hf12": [6.44, 10.15, 6.79], "Hf13": [2.28, 2.23, 1.56], "Hf14": [10.41, 8.07, 0.11], "Hf15": [1.04, 5.84, 5.53], "Hf16": [5.57, 2.1, 8.78], "Hf17": [10.15, 6.3, 8.27], "Hf18": [4.31, 5.18, 5.21], "Hf19": [4.87, 4.41, 1.29], "Hf20": [6.79, 6.37, 6.71], "Hf21": [10.22, 4.42, 2.96], "Hf22": [9.7, 7.99, 3.35], "Hf23": [2.2, 5.89, 10.92], "Hf24": [1.15, -0.02, 10.28], "Hf25": [4.48, 10.11, 9.85], "Hf26": [7.17, 3.62, 3.73], "Hf27": [3.73, 8.35, 4.34], "Hf28": [1.99, 2.65, 5.27], "Hf29": [8.8, 1.16, 4.87], "Hf30": [8.14, 5.59, 0.51], "Hf31": [3.17, 10.43, 6.83], "Hf32": [6.45, 10.24, 3.34], "Hf33": [9.12, 10.87, 1.59], "Hf34": [5.0, 1.33, 5.14], "Hf35": [8.44, 3.49, 8.12], "O36": [4.13, 3.11, 4.81], "O37": [10.12, 0.3, 3.44], "O38": [2.72, 10.81, 8.86], "O39": [5.93, 8.7, 10.24], "O40": [3.45, 8.84, 10.97], "O41": [2.77, 8.72, 6.07], "O42": [6.44, 3.84, 8.11], "O43": [6.55, 6.6, 8.76], "O44": [6.88, 2.2, 5.1], "O45": [9.47, 10.98, 6.2], "O46": [2.85, 4.48, 1.15], "O47": [9.28, 4.02, 1.08], "O48": [10.67, 6.25, 3.95], "O49": [9.57, 6.83, 1.56], "O50": [7.49, 10.39, 8.51], "O51": [5.23, 0.78, 10.31], "O52": [7.72, 0.53, 11.42], "O53": [2.3, 9.81, 3.5], "O54": [0.19, 7.32, 6.65], "O55": [2.79, 6.46, 4.64], "O56": [10.61, 10.83, 8.56], "O57": [3.47, 7.97, 2.3], "O58": [5.57, 10.28, 1.34], "O59": [8.95, 9.64, -0.3], "O60": [5.37, 0.91, 7.2], "O61": [8.14, 7.46, 4.57], "O62": [7.1, 8.33, 7.02], "O63": [10.7, 9.17, 4.68], "O64": [1.09, 4.36, 10.06], "O65": [9.1, 3.02, 3.86], "O66": [0.47, 6.8, 9.77], "O67": [8.19, 9.33, 2.62], "O68": [4.89, 10.07, 5.2], "O69": [5.29, 7.09, 5.11], "O70": [1.27, 7.32, 1.15], "O71": [0.41, 4.92, 7.39], "O72": [1.51, 1.97, 10.61], "O73": [8.54, 5.43, 7.22], "O74": [4.37, 6.29, 0.14], "O75": [7.69, 0.67, 2.88], "O76": [10.01, 2.09, 9.04], "O77": [4.01, 3.38, 8.98], "O78": [9.32, 4.5, 9.63], "O79": [0.77, 4.07, 4.46], "O80": [5.13, 5.16, 3.13], "O81": [9.46, 8.28, 8.15], "O82": [4.26, 2.41, 1.27], "O83": [7.54, 1.86, 9.11], "O84": [6.68, 6.8, 1.4], "O85": [0.9, 9.48, -0.3], "O86": [7.26, 10.9, 5.1], "O87": [6.61, 5.03, 5.09], "O88": [9.15, 2.34, 6.62], "O89": [2.61, 4.49, 6.27], "O90": [5.66, 8.41, 3.12], "O91": [1.95, 1.58, 3.46], "O92": [3.05, 0.81, 5.67], "O93": [2.23, 11.33, 0.97], "O94": [5.2, 0.71, 3.31], "O95": [0.23, 1.56, 5.35], "O96": [3.02, 5.78, 8.99], "O97": [1.09, 10.68, 6.47], "O98": [4.92, 5.58, 7.08], "O99": [10.31, 0.84, 0.31], "O100": [0.56, 3.38, 1.78], "O101": [10.72, 9.29, 1.93], "O102": [6.3, 4.62, -0.23], "O103": [8.11, 5.24, 2.87], "O104": [4.79, 9.66, 7.92], "O105": [6.48, 3.09, 1.97], "O106": [8.74, 6.89, 10.13], "O107": [1.59, 2.31, 7.4], "Yb108": [10.64, 3.07, 10.77]}}, "gap_in_hse06_ev": 5.76, "gap_in_r2scan_ev": 4.62, "levels": [{"charges": "0/−1", "above_valence_edge_in_hse06_ev": 0.92, "below_conduction_edge_in_hse06_ev": 4.83, "above_valence_edge_in_r2scan_ev": 0.39, "notes_on_hse06": ["Here the spin changes on the atoms beside the Yb, and hardly on the Yb itself."]}, {"charges": "−1/−2", "above_valence_edge_in_hse06_ev": 5.26, "below_conduction_edge_in_hse06_ev": 0.5, "above_valence_edge_in_r2scan_ev": 3.67}], "vertical_levels": [{"from_charge": "0", "to_charge": "−1", "above_valence_edge_in_hse06_ev": 2.3, "below_conduction_edge_in_hse06_ev": 3.46}, {"from_charge": "−1", "to_charge": "−2", "above_valence_edge_in_hse06_ev": 6.09, "below_conduction_edge_in_hse06_ev": -0.33, "notes_on_hse06": ["Here it lies within the conduction band."]}, {"from_charge": "−2", "to_charge": "−1", "above_valence_edge_in_hse06_ev": 4.32, "below_conduction_edge_in_hse06_ev": 1.43}], "states_in_hse06": [{"charge": "0", "unpaired_electrons": 2, "carriers": "on or beside the defect", "lowest_of_the_charges_tried_at_fermi_levels": "below 0.92 eV", "formation_energy_in_r2scan_ev": 3.43, "bonds_of_the_added_Yb": "O at 2.10, O at 2.19, O at 2.21, O at 2.22, O at 2.25, O at 2.34, O at 2.44 Å", "atoms_with_most_spin": [{"atom": "Yb108", "spin": 0.98}, {"atom": "O64", "spin": 0.58, "from_the_added_atom_angstrom": 2.2, "bonds": "Hf at 2.10, Hf at 2.12, Yb at 2.21 Å"}, {"atom": "O66", "spin": 0.31, "from_the_added_atom_angstrom": 3.9, "bonds": "Hf at 2.05, Hf at 2.15, Hf at 2.25 Å"}], "unpaired_electrons_tried_in_either_method": [2], "starts": {"HSE06": 3, "r²SCAN": 8}, "failed_starts_in_either_method": {"It passed its time limit.": 1}, "largest_force_ev_per_angstrom": 0.035, "relaxed_positions_of_atoms_that_moved_over_0.15_angstrom": {"O66": [0.5, 6.62, 9.8]}}, {"charge": "−1", "unpaired_electrons": 1, "carriers": "on or beside the defect", "lowest_of_the_charges_tried_at_fermi_levels": "above 0.92 eV and below 5.26 eV", "formation_energy_in_r2scan_ev": 3.82, "correction_included_in_hse06_ev": 0.13, "bonds_of_the_added_Yb": "O at 2.12, O at 2.14, O at 2.19, O at 2.22, O at 2.25, O at 2.36, O at 2.52 Å", "atoms_with_most_spin": [{"atom": "Yb108", "spin": 0.99}], "unpaired_electrons_tried_in_either_method": [1], "starts": {"HSE06": 1, "r²SCAN": 10}, "largest_force_ev_per_angstrom": 0.041}, {"charge": "−2", "unpaired_electrons": 0, "carriers": "on or beside the defect", "lowest_of_the_charges_tried_at_fermi_levels": "above 5.26 eV", "formation_energy_in_r2scan_ev": 7.49, "correction_included_in_hse06_ev": 0.48, "bonds_of_the_added_Yb": "O at 2.20, O at 2.22, O at 2.26, O at 2.31, O at 2.37, O at 2.45, O at 2.55 Å", "unpaired_electrons_tried_in_either_method": [0], "starts": {"HSE06": 1, "r²SCAN": 9}, "largest_force_ev_per_angstrom": 0.032, "relaxed_positions_of_atoms_that_moved_over_0.15_angstrom": {"Hf30": [8.13, 5.59, 0.35], "O47": [9.19, 4.22, 1.2], "O72": [1.68, 1.89, 10.63], "O76": [9.9, 2.02, 8.91], "O78": [9.15, 4.58, 9.55], "O79": [0.71, 4.08, 4.6], "O99": [10.33, 0.68, 0.29], "O100": [0.61, 3.41, 1.98], "O103": [8.18, 5.3, 3.19]}}]}